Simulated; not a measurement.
{"formula": "KTl2F7", "space_group": "Cmmm", "property": "elastic stiffness", "method": {"name": "r²SCAN, from the stresses under strains of about 1% with the atoms relaxed, at 0 K", "program": "dft", "known_error": "In our tests of r²SCAN on semiconductors and insulators without moments, the bulk modulus was typically 6% from the measured one (167 crystals), and the shear modulus 4%, mostly too high (57)."}, "notes": ["The constants are the independent ones, in Voigt's notation, with x along a and y in the plane of a and b.", "The values leave out spin–orbit coupling.", "The remaining notes are on the crystal's structure and ground state.", "The gap of a halide in r²SCAN is typically 25 to 35% too narrow, by our tests."], "caution": "Some of these results are doubtful; see the notes after them.", "structure": {"cell": {"a": 6.886, "b": 11.103, "c": 4.312}, "sites": [["K", "2a", 0, 0, 0], ["Tl", "4j", 0, 0.3044, 0.5], ["F", "2c", 0.5, 0, 0.5], ["F", "4i", 0, 0.2791, 0], ["F", "8q", 0.1893, 0.1393, 0.5]], "relaxed_in": "r²SCAN", "starting_structure": "a calculated one from the Alexandria database"}, "values": {"bulk_modulus_GPa": null, "shear_modulus_GPa": null, "young_modulus_GPa": null, "poisson_ratio": null, "elastically_stable": null, "elastic_constants_GPa": {"C11": 144, "C12": 45.0, "C13": 16.3, "C22": 85.5, "C23": 22.1, "C33": 144, "C44": 0.2, "C55": 8.9, "C66": 18.0}, "density_g_per_cm3": 5.85}, "ground_state": {"method": "r²SCAN", "program": "dft", "energy_above_hull_meV_per_atom": 26, "magnetic_order": "none"}, "notes_on_the_results": {"notes": ["Hill's mean would give a bulk modulus of 58.9 GPa and a shear modulus of 12.9 GPa. Those may be far off, and don't count as results, since the strain ε₄ costs too little to tell whether the crystal is mechanically stable.", "The remaining notes are on the crystal's structure and ground state.", "The crystal lies 26 meV per atom above another structure of this formula, one built by analogy with a form of KTb₂F₇, in space group C2/m."]}, "run_times": {"this_property": ["r²SCAN relaxation in a fixed cell for the elastic constants, 6 runs (10 atoms, 120 k-points): from 5 s to 29 s (both of those: 4 steps) on 16 vCPUs, summing to 81 s.", "r²SCAN relaxation in a fixed cell for the elastic constants (10 atoms, 120 k-points, 2 steps): 6 s on 4 vCPUs (AMD EPYC).", "Together these used 22 vCPU-minutes."]}}